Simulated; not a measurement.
{"formula": "La2PdTe", "space_group": "Cmcm", "property": "optical response and colour of a metal", "method": {"name": "r²SCAN+rVV10", "program": "dft", "known_error": "In our tests on 21 metals, its reflectance near 633 nm missed the measured one by 4 percentage points in the median, but by 19 to 28 in copper, TiN and AuAl₂, and in an earlier test by 38 in VN."}, "notes": ["The spectrum is that of independent particles, without local fields or spin–orbit coupling. The free electrons' damping isn't calculated, but taken as 0.1 eV. The transitions between bands are smeared by 0.1 eV, and their lifetimes, which would smooth peaks and dips, are left out.", "A reflectance is a flat surface's at normal incidence, and the colour is that of its mirror reflection in daylight. They and ε are means over polarisations. The film is free-standing and has that mean ε, and the sunlight is AM1.5G. The sphere is far smaller than the wavelength, and a value for a range is a mean over photon energy. The dip is the lowest clear local minimum from 390 to 750 nm, and its place is only rough.", "r²SCAN+rVV10 misplaces the f levels of La, so the transitions from or to them are unreliable.", "The lowest plasmon is taken as the first energy at which ε₁ rises through zero with an ε₂ under 2, or under 5 if that zero is sharp. The strongest peak of energy loss can lie far higher. Over 8 eV ε₁ often grazes zero, so the plasmon can be many eV wide, and another zero could have counted. Its energy hasn't been tested against measurement."], "values": {"unscreened_plasma_energy_of_free_electrons_eV": 2.39, "least_unscreened_plasma_energy_over_polarisations_eV": 1.55, "polarisation_of_plasmon_and_onset": "along a", "lowest_plasmon_eV": 11.72, "interband_onset_eV": null, "reflectance_percent": {"450 nm": 31, "550 nm": 35, "633 nm": 34, "650 nm": 34}, "permittivity_at_633_nm": {"ε1": 4.0, "ε2": 8.4}, "dip_in_reflectance": {"wavelength_nm": 430, "reflectance_percent": 30}, "interband_ε2": {"0.5 eV": 66, "0.75 eV": 39, "1 eV": 18, "1.25 eV": 13, "1.5 eV": 8.3, "2 eV": 8.5, "3 eV": 7.3, "5 eV": 8.8}, "colour_CIELAB": {"L*": 65, "a*": -1, "b*": 3, "C*": 4}, "sunlight_absorbed_by_an_opaque_piece_percent": 54, "daylight_through_a_10_nm_film_percent": 45, "width_of_hyperbolic_range_eV": 0.0, "absorption_of_a_small_sphere_in_water_um2_per_um3": {"400 to 700 nm": 18, "700 to 1350 nm": 12}, "mean_interband_ε2_from_800_to_2500_nm": 26}, "structure": {"cell": {"a": 4.209, "b": 23.673, "c": 4.765}, "sites": [["La", "4c", 0, 0.0551, 0.25], ["La", "4c", 0, 0.3289, 0.25], ["Pd", "4c", 0, 0.46, 0.25], ["Te", "4c", 0, 0.1908, 0.25]], "relaxed_in": "r²SCAN+rVV10", "starting_structure": "a calculated one from the Alexandria database"}, "ground_state": {"method": "r²SCAN+rVV10", "program": "dft", "energy_above_hull_meV_per_atom": 85, "magnetic_order": "none"}, "notes_on_the_results": {"notes": ["The free electrons' plasma energy is 2.39 eV (2.8 along a, 1.5 along b and 2.7 along c). The plasmon is given for light polarised along a, where the crystal conducts best. That polarisation's ε₁ first rises through zero at 0.39 eV, but with an ε₂ of 68 that is too damped to count as a plasmon. The lowest zero that is sharp, or has little loss, is the plasmon at 11.72 eV.", "Up to 8 eV, the mean ε₂ of the transitions between bands has local peaks of 9.1 at 2.2 eV and 9.9 at 4.4 eV. For light polarised along a, the ε₂ of the transitions between bands is already over 1 at 0.3 eV, the lowest energy that is looked at, so no onset is given. A clear window, in which it stays under 1 just above the plasmon, is looked for only where the plasmon lies under 5 eV.", "At 633 nm, by axis, ε is 0.75 + 6.8i along a, 8.3 + 12i along b and 3.0 + 6.0i along c. Depending on the polarisation, it reflects 34% along a, 40% along b and 27% along c, a contrast of 13 points.", "Between 0.5 and 5 eV, a small sphere of it in water absorbs with its most prominent peak at 1.71 eV, where its cross-section for each volume is 20 μm² per μm³ and ε is −2.0 + 5.6i for the polarisation that absorbs most. By 5 eV that cross-section has risen further, to 51. The sphere's plasmon needs ε₁ near −3.5 and a small ε₂.", "From 4.64 eV to 5.26 eV, ε₁ is negative for one polarisation and positive for another, and that is the widest of several such stretches. But to count as hyperbolic it has to be larger in size than ε₂ in both, and no such range is 0.05 eV wide. Within that stretch it comes nearest at 5.00 eV, where ε is 0.37 + 8.5i along a, −2.1 + 8.6i along b and 2.7 + 9.3i along c."]}, "run_times": {"this_property": ["r²SCAN+rVV10 single point with independent-particle optics (8 atoms, 240 k-points, 181 bands, k·p interpolation between the k-points): 3.6 min on 4 vCPUs (AMD EPYC)."]}}